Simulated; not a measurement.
{"series": "Ions by the loss of X from Ga(NiPr2)X2, in the gas", "what_changes": "the ligand X", "about": "These values are gathered from the members' own records, and the series may have further members that aren't given here. A pair of members is compared in the methods that have both. The methods disagree on it if two put it in opposite orders, each by more than any stated margin, and it's otherwise too close to tell if one is within that margin. Signs are counted likewise. A percentage is null where the mean size is within the margin. Agreement between methods doesn't show that they're right.", "quantities": [{"quantity": "the threshold at 0 K of dissociative attachment, with the electron on what is lost, in eV", "methods_and_checks": ["A threshold is the least energy that an electron has to bring for the parts at rest, with no barrier or resonance calculated, and a negative one means that the step gives out energy. Single points in PySCF, in a triple-zeta basis with diffuse functions (quadruple zeta for CCSD(T)), on ωB97X-D3(BJ) structures, with a shared spin–orbit shift and, unless the value is vertical, zero-point energy. A member may never have been made. Each ion has the lowest form that any start reached. Other isomers weren't searched for, and may lie lower. Thresholds of attachment aren't checked against measurements."], "members": [{"member": "e⁻ + GaH2(NiPr2) → GaH(NiPr2) + H⁻ (X = H)", "ωB97M-V": 2.71, "PBE0-D3(BJ)": 2.73, "r²SCAN-D4": 2.66, "B2GP-PLYP-D3(BJ)": 2.88}, {"member": "e⁻ + GaMe2(NiPr2) → GaMe(NiPr2) + CH3⁻ (X = Me)", "ωB97M-V": 3.25, "PBE0-D3(BJ)": 3.24, "r²SCAN-D4": 3.14, "B2GP-PLYP-D3(BJ)": 3.27}, {"member": "e⁻ + GaCl2(NiPr2) → GaCl(NiPr2) + Cl⁻ (X = Cl)", "ωB97M-V": 0.78, "PBE0-D3(BJ)": 0.77, "r²SCAN-D4": 0.71, "B2GP-PLYP-D3(BJ)": 0.82}], "agreement": {"margin": 0.05, "all methods": {"on_each_member's_sign": {"agree": 3, "disagree": 0}, "on_each_pair's_order": {"agree": 3, "disagree": 0}}, "PBE0-D3(BJ) against ωB97M-V": {"on_each_member's_sign": {"agree": 3, "disagree": 0}, "on_each_pair's_order": {"agree": 3, "disagree": 0}, "mean_difference": 0.0, "mean_absolute_difference_as_percent_of_the_mean_size": 0.6, "mean_absolute_difference_in_changes_between_members_as_percent_of_their_mean_size": 1.2}, "r²SCAN-D4 against ωB97M-V": {"on_each_member's_sign": {"agree": 3, "disagree": 0}, "on_each_pair's_order": {"agree": 3, "disagree": 0}, "mean_difference": -0.0767, "mean_absolute_difference_as_percent_of_the_mean_size": 3.4, "mean_absolute_difference_in_changes_between_members_as_percent_of_their_mean_size": 2.4}, "B2GP-PLYP-D3(BJ) against ωB97M-V": {"on_each_member's_sign": {"agree": 3, "disagree": 0}, "on_each_pair's_order": {"agree": 3, "disagree": 0}, "mean_difference": 0.0767, "mean_absolute_difference_as_percent_of_the_mean_size": 3.4, "mean_absolute_difference_in_changes_between_members_as_percent_of_their_mean_size": 6.1}}}, {"quantity": "the threshold at 0 K of dissociative ionisation, in eV", "methods_and_checks": ["A threshold is the least energy that an electron has to bring for the parts at rest, with no barrier or resonance calculated, and a negative one means that the step gives out energy. Single points in PySCF, in a triple-zeta basis with diffuse functions (quadruple zeta for CCSD(T)), on ωB97X-D3(BJ) structures, with a shared spin–orbit shift and, unless the value is vertical, zero-point energy. A member may never have been made. Each ion has the lowest form that any start reached. Other isomers weren't searched for, and may lie lower. The check that follows covers only the members that are marked as within it. On 16 measured thresholds of dissociative ionisation (of halomethanes, three hydrides and three carbonyls), ωB97M-V is off by a mean of 0.25 eV (2.1%), which passes the limit of 3% that was set beforehand, as do its trends."], "members": [{"member": "e⁻ + GaH2(NiPr2) → GaH(NiPr2)⁺ + H + 2 e⁻ (X = H)", "ωB97M-V": 9.31, "PBE0-D3(BJ)": 9.17, "r²SCAN-D4": 9.25, "B2GP-PLYP-D3(BJ)": 9.23}, {"member": "e⁻ + GaMe2(NiPr2) → GaMe(NiPr2)⁺ + CH3 + 2 e⁻ (X = Me)", "ωB97M-V": 8.73, "PBE0-D3(BJ)": 8.6, "r²SCAN-D4": 8.48, "B2GP-PLYP-D3(BJ)": 8.64}, {"member": "e⁻ + GaCl2(NiPr2) → GaCl(NiPr2)⁺ + Cl + 2 e⁻ (X = Cl)", "ωB97M-V": 10.84, "PBE0-D3(BJ)": 10.76, "r²SCAN-D4": 10.8, "B2GP-PLYP-D3(BJ)": 10.81}], "agreement": {"margin": 0.05, "all methods": {"on_each_member's_sign": {"agree": 3, "disagree": 0}, "on_each_pair's_order": {"agree": 3, "disagree": 0}}, "PBE0-D3(BJ) against ωB97M-V": {"on_each_member's_sign": {"agree": 3, "disagree": 0}, "on_each_pair's_order": {"agree": 3, "disagree": 0}, "mean_difference": -0.117, "mean_absolute_difference_as_percent_of_the_mean_size": 1.2, "mean_absolute_difference_in_changes_between_members_as_percent_of_their_mean_size": 2.8}, "r²SCAN-D4 against ωB97M-V": {"on_each_member's_sign": {"agree": 3, "disagree": 0}, "on_each_pair's_order": {"agree": 3, "disagree": 0}, "mean_difference": -0.117, "mean_absolute_difference_as_percent_of_the_mean_size": 1.2, "mean_absolute_difference_in_changes_between_members_as_percent_of_their_mean_size": 10.0}, "B2GP-PLYP-D3(BJ) against ωB97M-V": {"on_each_member's_sign": {"agree": 3, "disagree": 0}, "on_each_pair's_order": {"agree": 3, "disagree": 0}, "mean_difference": -0.0667, "mean_absolute_difference_as_percent_of_the_mean_size": 0.7, "mean_absolute_difference_in_changes_between_members_as_percent_of_their_mean_size": 2.8}}}, {"quantity": "the threshold at 0 K of dissociative attachment, with the electron on what remains, in eV", "methods_and_checks": ["A threshold is the least energy that an electron has to bring for the parts at rest, with no barrier or resonance calculated, and a negative one means that the step gives out energy. Single points in PySCF, in a triple-zeta basis with diffuse functions (quadruple zeta for CCSD(T)), on ωB97X-D3(BJ) structures, with a shared spin–orbit shift and, unless the value is vertical, zero-point energy. A member may never have been made. Each ion has the lowest form that any start reached. Other isomers weren't searched for, and may lie lower. Thresholds of attachment aren't checked against measurements."], "members": [{"member": "e⁻ + GaH2(NiPr2) → GaH(NiPr2)⁻ + H (X = H)", "ωB97M-V": 2.06, "PBE0-D3(BJ)": 2.01, "r²SCAN-D4": 2.04, "B2GP-PLYP-D3(BJ)": 2.1}, {"member": "e⁻ + GaMe2(NiPr2) → GaMe(NiPr2)⁻ + CH3 (X = Me)", "ωB97M-V": 2.02, "PBE0-D3(BJ)": 2.0, "r²SCAN-D4": 1.83, "B2GP-PLYP-D3(BJ)": 2.03}, {"member": "e⁻ + GaCl2(NiPr2) → GaCl(NiPr2)⁻ + Cl (X = Cl)", "ωB97M-V": 2.05, "PBE0-D3(BJ)": 2.12, "r²SCAN-D4": 2.12, "B2GP-PLYP-D3(BJ)": 2.13}], "agreement": {"margin": 0.05, "all methods": {"on_each_member's_sign": {"agree": 3, "disagree": 0}, "on_each_pair's_order": {"agree": 0, "disagree": 0, "too_close_to_tell": 3}}, "PBE0-D3(BJ) against ωB97M-V": {"on_each_member's_sign": {"agree": 3, "disagree": 0}, "on_each_pair's_order": {"agree": 0, "disagree": 0, "too_close_to_tell": 3}, "mean_difference": 0.0, "mean_absolute_difference_as_percent_of_the_mean_size": 2.3, "mean_absolute_difference_in_changes_between_members_as_percent_of_their_mean_size": null}, "r²SCAN-D4 against ωB97M-V": {"on_each_member's_sign": {"agree": 3, "disagree": 0}, "on_each_pair's_order": {"agree": 0, "disagree": 0, "too_close_to_tell": 3}, "mean_difference": -0.0467, "mean_absolute_difference_as_percent_of_the_mean_size": 4.6, "mean_absolute_difference_in_changes_between_members_as_percent_of_their_mean_size": null}, "B2GP-PLYP-D3(BJ) against ωB97M-V": {"on_each_member's_sign": {"agree": 3, "disagree": 0}, "on_each_pair's_order": {"agree": 0, "disagree": 0, "too_close_to_tell": 3}, "mean_difference": 0.0433, "mean_absolute_difference_as_percent_of_the_mean_size": 2.1, "mean_absolute_difference_in_changes_between_members_as_percent_of_their_mean_size": null}}}]}